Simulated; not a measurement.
{"defect": "Zn in place of Hf", "place": "5.4 Å into the amorphous HfO₂ from interface 1, amorphous In₃GaZn₂O₈ under amorphous HfO₂", "stack": "amorphous HfO₂ on amorphous In₃GaZn₂O₈", "series": ["Zn on the Hf site of amorphous HfO₂ in a stack of amorphous HfO₂ on amorphous In₃GaZn₂O₈, by its depth at interface 1, amorphous In₃GaZn₂O₈ under amorphous HfO₂"], "model": "The clean cell has 260 atoms and is 11.0 × 11.0 Å in the plane. It repeats 14 Å of amorphous In₃GaZn₂O₈ and 12 Å of amorphous HfO₂, with no vacuum. The periodic stack has 14 Å of amorphous In₃GaZn₂O₈ and 12 Å of amorphous HfO₂, with two abrupt interfaces and no hydrogen. Both glasses were melted and quenched together, with walls to keep their cations from mixing, on the learned potential NEP89, and then annealed on the learned potential PET-MAD, while a restraint kept the layers from polarising along the normal. This one was chosen from 8 that r²SCAN relaxed, by their energies, gaps, built-in fields and odd coordinations. It was quenched as InGaZnO₄, and In then replaced half of the Ga, evenly in depth and on the sites with more neighbours. r²SCAN aged it by keeping whichever of 812 local disturbances lowered it, and relaxed its atoms and its period at a fixed area. The glass rearranged on that replacement, with atoms moving by up to 2.3 Å, so a site may have other neighbours than in the InGaZnO₄ stack. The disorder of so small a cell leaves a built-in field of about 0.4 V/nm in the amorphous In₃GaZn₂O₈, in r²SCAN. It is one model of many possible local structures.", "method": "Plane-wave PAW DFT in our DFT code, with waves that fade out about a cutoff of 510 eV and end at 561, the one k-point (¼, ¼, ¼) and 0.01 eV of Gaussian smearing. The meta-GGA r²SCAN and the screened hybrid HSE06 each relaxed all the atoms, at a fixed lattice. The learned potential PET-MAD, which knows no charge, relaxed 50 starts near this site and proposed 16 forms. Rough neutral single points, and then the relaxed states' orbitals, suggested which charges could be stable with the Fermi level between about -0.5 and 3.9 eV on HSE06's scale below. No charge past ±4 was tried, nor past ±2 in a cell that differs from the clean one only by an O atom or an added H. r²SCAN relaxed the likeliest forms, and some that were built by rule, with the charge +1, 0, −1 or −2. In each charge that it held, it also relaxed any new form among the lowest two that another learned potential found from those forms and 32 or more distortions. That search had two rounds, whose starts and forms are counted together, repeats included. The second had more and other distortions, and handed up to twice as many forms to r²SCAN. HSE06 relaxed the lowest of them and further starts, with the charge 0, −1 or −2. Each charge's lowest state was then solved again, in every functional, with a free spin and a search for lower electronic states. A charge counts only if it stays at the defect. Its periodic images are removed by this study's own solution of Komsa and Pasquarello's model, with a Gaussian charge and a fitted dipole between layers of calculated permittivity, lined up at the far atoms. As a check, HSE06 relaxed each state again in a cell of twice the area, without that search. A layer's band edges are calculated apart, in the same functional on a k-mesh, and lined up by the potential at its inner atoms. They are the bulk material's, and lack a thin layer's confinement, though a monolayer's are those of the lone sheet. A crystal's have r²SCAN's shift from spin–orbit coupling, which nothing else has, and a glass's lie in the tails of its bands. No energy has vibrations or temperature.", "known_errors": "Against 10 measured levels of dangling bonds at Si and SiC under SiO₂, HSE06 was 0.58 eV off on average (28% of the gap). That failed our check, as it did no better between like cases than predicting no change. On Si its +1/0 levels were on average 0.31 eV too low (28%), and its 0/−1 levels 0.13 eV too high (12%). On SiC those of a C adatom over a second-layer C, which may not be the measured centre, were 2.01 eV too high (62%). Against 46 measured levels of main-group defects in bulk crystals, placed in the middle of such stacks' channels, HSE06 gave a value for 43, and was 0.13 eV off on average (7% of the gap). That missed our marks, but beat predicting no change between like cases. Against 24 measured levels of transition metals placed likewise, HSE06 was 0.18 eV off on average (13% of the gap). That passed our check. Against 9 measured levels in insulators, which are less surely assigned, HSE06 gave a value for 7, and was 0.54 eV off on average (8% of the insulator's calculated gap), mostly too low. That missed our marks, but beat predicting no change between like cases. Against 36 measured valence offsets at insulators, HSE06 was 0.73 eV off on average (36% of their size), mostly too low. That missed our marks, but beat predicting no change between like cases. HSE06's isotropic hyperfine couplings were a median of 22% from 9 measured ones. That missed our marks, but beat predicting no change between like cases. A 4×4 k-mesh moved r²SCAN's formation energies of seven defects by up to 0.03 eV (about 1%) in a stack on Si that is 12 Å wide, and a Si vacancy's by 0.18 eV (about 5%) in one of 11 Å. The search for forms had one round unless the method says two, and it can miss a lower one, above all in a glass. After one round, a harder search put some charge over 0.1 eV lower in r²SCAN in 18 of 70 random defects, by 0.55 eV on average (19% of those formation energies) and up to 1.3. After two, a third round did so in 8 of 50 others, by 0.47 eV on average (23% of those formation energies) and up to 1.0. A state with fewer than two unpaired electrons had our DFT code's light search for lower electronic states, and its standard one lowered none of 180 such states. In 139 defects, VASP's r²SCAN levels on the same structures differed by 0.02 eV on average (0.8% of the first layer's HSE06 gap).", "notes": ["In charge 0 the atoms ended in different forms in HSE06 and r²SCAN, so part of their difference is one of structure.", "In HSE06's charge 0 the stack's own anions have bonded to each other (O87–O199), which takes two holes. A level that makes such a bond may be the stack's own, and the search reaches it beside only some defects.", "The defect may have further levels in its own layer's wider gap, since a charge whose orbital lies in the bands of amorphous In₃GaZn₂O₈ can't be kept on it here."], "conventions": "Edges, levels and orbitals count from each functional's own valence edge of amorphous In₃GaZn₂O₈, where that layer comes nearest to the defect. A formation energy has the Fermi level there, and exchanges atoms with hcp Zn and hcp Hf. A solid element has its r²SCAN structure, a dense k-mesh, and no spin unless it's Cr, Mn, Fe, Co or Ni. A hybrid's energy for a metal is a doubtful zero, as the program often warned there of an unstable state, and its search lowered Co and Ni by 0.1 to 0.3 eV an atom. Atoms keep their numbers in the clean stack. The near atoms' places count from the defect's centre, with z across the layers. Each is at its periodic image nearest that, so a bond may cross the cell's edge. An IAO charge is an atom's charge in our DFT code's intrinsic atomic orbitals. A distortion includes any shift of whole layers against each other, which so small a cell can exaggerate.", "the_site_in_the_clean_stack_in_HSE06": {"atoms": [{"atom": "Hf180", "bonds_angstrom": ["O 1.966", "O 2.045", "O 2.059", "O 2.117", "O 2.205", "O 2.320"], "iao_charge": 1.55}]}, "band_edges_eV": {"HSE06": {"amorphous In₃GaZn₂O₈": {"valence": 0.0, "conduction": 2.26}, "amorphous HfO₂": {"valence": -0.47, "conduction": 5.09}}, "HISS": {"amorphous In₃GaZn₂O₈": {"valence": 0.0, "conduction": 3.19}, "amorphous HfO₂": {"valence": -0.51, "conduction": 5.85}}, "TASK": {"amorphous In₃GaZn₂O₈": {"valence": 0.0, "conduction": 2.07}, "amorphous HfO₂": {"valence": -0.65, "conduction": 4.67}}, "r²SCAN": {"amorphous In₃GaZn₂O₈": {"valence": 0.0, "conduction": 1.18}, "amorphous HfO₂": {"valence": -0.56, "conduction": 3.88}}}, "lowest held charges as the Fermi level rises through the gap of amorphous In₃GaZn₂O₈": {"HSE06": ["0", "−2"], "HISS": ["0", "−2"], "TASK": ["0", "−2"], "r²SCAN": ["0", "−2"]}, "charge_transition_levels": [{"charges": "0/−1", "eV": {"HSE06": 1.66, "HISS": 2.23, "TASK": 0.44, "r²SCAN": 0.54}, "against amorphous In₃GaZn₂O₈": {"in the gap": ["HSE06", "HISS", "TASK", "r²SCAN"]}, "in_HSE06": {"both_charges_can_be_the_lowest": false, "mass_weighted_distortion_angstrom_root_u": 15.6, "note": "The two charges differ in their bonds, so the distortion and any relaxation energy include that rebonding, which may have a barrier.", "from the edges of amorphous In₃GaZn₂O₈, eV": {"over_valence": 1.66, "under_conduction": 0.6}, "from the edges of amorphous HfO₂, eV": {"over_valence": 2.13, "under_conduction": 3.42}, "eV in a cell of twice the area": 1.56}}, {"charges": "0/−2", "eV": {"HSE06": 1.25, "HISS": 1.73, "TASK": 0.23, "r²SCAN": 0.37}, "against amorphous In₃GaZn₂O₈": {"in the gap": ["HSE06", "HISS", "TASK", "r²SCAN"]}, "in_HSE06": {"both_charges_can_be_the_lowest": true, "mass_weighted_distortion_angstrom_root_u": 13.9, "note": "The two charges differ in their bonds, so the distortion and any relaxation energy include that rebonding, which may have a barrier.", "from the edges of amorphous In₃GaZn₂O₈, eV": {"over_valence": 1.25, "under_conduction": 1.01}, "from the edges of amorphous HfO₂, eV": {"over_valence": 1.72, "under_conduction": 3.83}, "eV in a cell of twice the area": 1.21}}, {"charges": "−1/−2", "eV": {"HSE06": 0.85, "HISS": 1.23, "TASK": 0.02, "r²SCAN": 0.2}, "against amorphous In₃GaZn₂O₈": {"in the gap": ["HSE06", "HISS", "TASK", "r²SCAN"]}, "in_HSE06": {"both_charges_can_be_the_lowest": false, "note": "The two charges differ in their bonds, so the distortion and any relaxation energy include that rebonding, which may have a barrier.", "from the edges of amorphous In₃GaZn₂O₈, eV": {"over_valence": 0.85, "under_conduction": 1.42}, "from the edges of amorphous HfO₂, eV": {"over_valence": 1.31, "under_conduction": 4.24}, "at the fixed atoms of charge −1": {"vertical_level_eV": 2.79, "relaxation_energy_eV": 1.95}, "eV in a cell of twice the area": 0.87}}], "U = E(q+1) + E(q−1) − 2E(q), in eV, by q": {"−1": {"HSE06": -0.82, "HISS": -1.0, "TASK": -0.42, "r²SCAN": -0.34}}, "charge_states": [{"charge": "0", "formation_energy_eV": {"HSE06": 8.92, "HISS": 9.37, "r²SCAN": 9.09}, "in_HSE06": {"net_spin_moment_mu_B": 0, "atoms": [{"atom": "Zn261", "bonds_angstrom": {"O87": 1.988, "O246": 2.019, "O139": 2.085, "O64": 2.095, "O239": 2.109}, "iao_charge": 1.53}, {"atom": "Hf159", "bonds_angstrom": {"O131": 2.039, "O198": 2.092, "O64": 2.096, "O129": 2.144, "O140": 2.157, "O217": 2.24}, "iao_charge": 1.57, "iao_charge_in_the_clean_stack": 1.59}, {"atom": "O199", "bonds_angstrom": {"O87": 1.465, "Hf142": 2.18, "Hf175": 2.191}, "bond_angles_degrees": [65.1, 130.5, 139.0], "iao_charge": -0.46, "iao_charge_in_the_clean_stack": -0.78}], "new_bonds_angstrom": {"O64–Zn261": 2.09, "O87–O199": 1.46, "O87–Zn261": 1.99, "O139–Zn261": 2.09, "Hf142–O199": 2.18, "O239–Zn261": 2.11, "O246–Zn261": 2.02}, "broken_bonds_angstrom": {"Hf159–O199": 3.91}, "largest_move_of_a_host_atom_angstrom": {"within 5 Å": 1.41, "beyond": 0.2}, "included_correction_for_periodic_images_eV": 0.0, "near_atoms_angstrom": {"Zn261": [0.0, 0.0, 0.0], "O87": [0.87, -0.52, 1.71], "O246": [-1.3, 1.17, 1.01], "O139": [0.1, 1.41, -1.53], "O64": [-1.37, -1.13, -1.11], "O239": [1.42, -0.85, -1.3], "O199": [0.11, -1.66, 2.22], "O92": [1.01, 2.53, 0.8], "Hf167": [-0.6, 3.02, -0.27], "Hf146": [-0.03, -1.99, -2.47], "Hf170": [1.98, 0.98, -2.38], "Hf160": [-3.19, 0.62, 0.38], "O243": [-2.48, 1.88, -1.07], "O217": [-2.82, -1.36, 1.05], "Hf173": [-1.55, 1.27, -2.92], "O229": [-0.1, -0.24, -3.59], "Hf159": [-2.39, -2.87, -0.54], "O198": [-0.56, -3.58, -1.29], "Hf142": [2.14, -1.5, 2.99], "Hf175": [-1.94, -1.77, 2.98], "O131": [-2.22, -4.3, 0.9], "O129": [-3.38, -3.14, -2.42], "O140": [-4.43, -3.19, 0.07]}}, "change of HSE06's formation energy in a cell of twice the area, eV": 0.02, "higher_forms_without_the_electronic_search": {"r²SCAN": [{"eV_higher": 0.04, "net_spin_moment_mu_B": 0, "new_bonds_angstrom": {"O64–Zn261": 2.1, "O87–O199": 1.5, "O87–Zn261": 1.98, "O139–Zn261": 2.09, "Hf142–O199": 2.19, "O239–Zn261": 2.1, "O246–Zn261": 2.01}, "broken_bonds_angstrom": {"Hf159–O199": 3.9}}, {"eV_higher": 0.74, "net_spin_moment_mu_B": 2, "new_bonds_angstrom": {"O64–Zn261": 2.22, "O87–Zn261": 1.99, "Hf142–O199": 2.17, "O199–Zn261": 2.09, "O239–Zn261": 2.16, "O246–Zn261": 2.05}, "broken_bonds_angstrom": {"Hf159–O199": 3.8}}, {"eV_higher": 1.05, "net_spin_moment_mu_B": 2, "new_bonds_angstrom": {"O64–Zn261": 2.17, "O87–Zn261": 1.9, "O199–Zn261": 2.21, "O239–Zn261": 2.17, "O246–Zn261": 2.08}}]}}, {"charge": "−1", "formation_energy_eV": {"HSE06": 10.58, "HISS": 11.6, "r²SCAN": 9.63}, "in_HSE06": {"net_spin_moment_mu_B": 1, "atoms": [{"atom": "Zn261", "bonds_angstrom": {"O246": 2.003, "O199": 2.015, "O239": 2.057, "O64": 2.14}, "bond_angles_degrees": [80.4, 96.0, 97.9, 114.5, 115.9, 147.1], "iao_charge": 1.51}, {"atom": "O87", "bonds_angstrom": {"Hf142": 2.225, "Hf168": 2.259, "Hf177": 2.511}, "bond_angles_degrees": [87.0, 125.3, 144.6], "iao_charge": -0.65, "iao_charge_in_the_clean_stack": -0.74}, {"atom": "O120", "bonds_angstrom": {"Hf154": 2.067, "Hf168": 2.082, "Hf153": 2.332}, "bond_angles_degrees": [104.2, 104.9, 150.6], "iao_charge": -0.63, "iao_charge_in_the_clean_stack": -0.81}, {"atom": "Hf177", "bonds_angstrom": {"O255": 2.019, "O232": 2.055, "O194": 2.091, "O241": 2.14, "O252": 2.173, "O214": 2.192, "O87": 2.511}, "iao_charge": 1.5, "iao_charge_in_the_clean_stack": 1.53}, {"atom": "Hf159", "bonds_angstrom": {"O131": 2.042, "O64": 2.059, "O198": 2.073, "O140": 2.075, "O129": 2.163, "O217": 2.324}, "iao_charge": 1.54, "iao_charge_in_the_clean_stack": 1.59}, {"atom": "O199", "bonds_angstrom": {"Zn261": 2.015, "Hf142": 2.063, "Hf175": 2.181}, "bond_angles_degrees": [110.3, 117.5, 131.8], "iao_charge": -0.95, "iao_charge_in_the_clean_stack": -0.78}, {"atom": "Hf170", "bonds_angstrom": {"O72": 2.003, "O139": 2.058, "O252": 2.059, "O137": 2.161, "O255": 2.184, "O239": 2.224}, "iao_charge": 1.56, "iao_charge_in_the_clean_stack": 1.55}, {"atom": "O229", "bonds_angstrom": {"Hf161": 2.064, "Hf146": 2.075, "Hf173": 2.193}, "bond_angles_degrees": [104.0, 116.7, 139.2], "iao_charge": -0.78, "iao_charge_in_the_clean_stack": -0.8}], "new_bonds_angstrom": {"O64–Zn261": 2.14, "O87–Hf168": 2.26, "O87–Hf177": 2.51, "O120–Hf153": 2.33, "Hf142–O199": 2.06, "O199–Zn261": 2.01, "O239–Zn261": 2.06, "O246–Zn261": 2.0}, "broken_bonds_angstrom": {"O120–Hf177": 3.3, "Hf159–O199": 4.04, "Hf170–O229": 2.87}, "largest_move_of_a_host_atom_angstrom": {"within 5 Å": 1.86, "beyond": 0.23}, "hirshfeld_spins": {"O87": 0.56, "O120": 0.38}, "hyperfine_couplings_MHz": [{"atom": "O87", "isotope": "O-17", "isotropic": -67.9, "principal_values": [-257.5, 26.2, 27.6]}, {"atom": "O120", "isotope": "O-17", "isotropic": -76.5, "principal_values": [-214.0, -8.4, -7.3]}, {"atom": "Hf142", "isotope": "Hf-177", "isotropic": -12.9, "principal_values": [-14.3, -12.8, -11.6]}, {"atom": "O140", "isotope": "O-17", "isotropic": -5.9, "principal_values": [-11.9, -3.0, -2.9]}], "included_correction_for_periodic_images_eV": 0.05, "near_atoms_angstrom": {"Zn261": [-0.06, -0.29, 0.25], "O239": [1.25, -0.85, -1.24], "O246": [-1.28, 1.11, 0.98], "O139": [0.02, 1.4, -1.61], "O64": [-1.43, -1.21, -1.1], "O199": [0.22, -1.25, 2.0], "O92": [1.05, 2.46, 0.72], "Hf167": [-0.62, 2.91, -0.28], "Hf170": [1.92, 1.0, -2.29], "O87": [2.97, -0.78, 0.73], "Hf146": [-0.08, -2.01, -2.47], "O217": [-2.8, -1.36, 1.08], "Hf160": [-3.24, 0.58, 0.38], "O243": [-2.54, 1.85, -1.06], "Hf173": [-1.62, 1.25, -2.93], "O229": [-0.25, -0.31, -3.64], "Hf142": [2.15, -1.39, 2.71], "Hf175": [-1.7, -1.75, 2.91], "Hf168": [3.03, -2.09, -1.11], "Hf159": [-2.39, -2.95, -0.56], "O198": [-0.62, -3.67, -1.37], "O255": [3.64, -0.28, -1.89], "O252": [3.38, 2.17, -1.42], "O194": [4.03, 2.05, 1.05], "O137": [1.59, 2.87, -3.31], "Hf177": [4.63, 0.7, -0.43], "O72": [2.1, 0.44, -4.2], "O214": [-4.59, -0.33, -1.19], "O131": [-2.12, -4.35, 0.91], "O120": [4.27, -2.44, 0.52], "O129": [-3.46, -3.15, -2.43], "O241": [-5.18, 0.07, 1.24], "O140": [-4.33, -3.25, 0.12], "Hf161": [0.42, 0.41, -5.46], "O232": [-5.0, 2.22, -0.64], "Hf154": [-5.06, -1.97, 1.64], "Hf153": [3.51, -4.46, 1.4]}}, "change of HSE06's formation energy in a cell of twice the area, eV": -0.08, "higher_forms_without_the_electronic_search": {"HSE06": [{"eV_higher": 0.08, "net_spin_moment_mu_B": 1, "new_bonds_angstrom": {"O64–Zn261": 2.25, "O87–Zn261": 1.98, "Hf142–O199": 2.14, "O199–Zn261": 2.18, "O239–Zn261": 2.19, "O246–Zn261": 2.01}, "broken_bonds_angstrom": {"Hf159–O199": 3.83}}], "r²SCAN": [{"eV_higher": 0.11, "net_spin_moment_mu_B": 1, "new_bonds_angstrom": {"O64–Zn261": 2.28, "O87–Zn261": 1.96, "Hf142–O199": 2.17, "O199–Zn261": 2.15, "O239–Zn261": 2.17, "O246–Zn261": 2.01}, "broken_bonds_angstrom": {"Hf159–O199": 3.8}}, {"eV_higher": 0.19, "net_spin_moment_mu_B": 1, "new_bonds_angstrom": {"O87–Hf177": 2.29, "O92–Zn261": 2.25, "Hf142–O199": 2.06, "O199–Zn261": 2.04, "O239–Zn261": 2.18, "O246–Zn261": 2.03}, "broken_bonds_angstrom": {"Hf159–O199": 4.14, "Hf170–O229": 2.83}}, {"eV_higher": 0.23, "net_spin_moment_mu_B": 1, "new_bonds_angstrom": {"O87–Zn261": 1.91, "O199–Zn261": 2.13, "O239–Zn261": 2.24, "O246–Zn261": 2.07}, "broken_bonds_angstrom": {"O129–Hf159": 2.92, "O140–Hf179": 2.89}}, {"eV_higher": 0.34, "net_spin_moment_mu_B": 1, "new_bonds_angstrom": {"O87–Zn261": 1.9, "O199–Zn261": 2.23, "O239–Zn261": 2.16, "O246–Zn261": 2.02}}]}}, {"charge": "−2", "formation_energy_eV": {"HSE06": 11.43, "HISS": 12.83, "r²SCAN": 9.83}, "in_HSE06": {"net_spin_moment_mu_B": 0, "atoms": [{"atom": "Zn261", "bonds_angstrom": {"O87": 1.897, "O246": 2.038, "O199": 2.153, "O239": 2.258}, "bond_angles_degrees": [92.5, 93.3, 103.6, 109.5, 110.5, 137.9], "iao_charge": 1.52}, {"atom": "O129", "bonds_angstrom": {"Hf143": 2.102, "Hf171": 2.165, "Hf179": 2.215}, "bond_angles_degrees": [103.4, 105.3, 112.9], "iao_charge": -0.82, "iao_charge_in_the_clean_stack": -0.86}, {"atom": "Hf159", "bonds_angstrom": {"O199": 2.011, "O131": 2.06, "O198": 2.067, "O64": 2.079, "O140": 2.191, "O217": 2.289}, "iao_charge": 1.53, "iao_charge_in_the_clean_stack": 1.59}, {"atom": "Hf170", "bonds_angstrom": {"O72": 2.016, "O139": 2.046, "O252": 2.069, "O255": 2.147, "O137": 2.162, "O239": 2.216}, "iao_charge": 1.55, "iao_charge_in_the_clean_stack": 1.55}, {"atom": "O229", "bonds_angstrom": {"Hf161": 2.052, "Hf146": 2.078, "Hf173": 2.185}, "bond_angles_degrees": [105.0, 113.2, 141.5], "iao_charge": -0.78, "iao_charge_in_the_clean_stack": -0.8}], "new_bonds_angstrom": {"O87–Zn261": 1.9, "O199–Zn261": 2.15, "O239–Zn261": 2.26, "O246–Zn261": 2.04}, "broken_bonds_angstrom": {"O129–Hf159": 3.03, "Hf170–O229": 2.83}, "largest_move_of_a_host_atom_angstrom": {"within 5 Å": 0.29, "beyond": 0.31}, "included_correction_for_periodic_images_eV": 0.19, "near_atoms_angstrom": {"Zn261": [0.02, -0.33, 0.49], "O246": [-1.31, 1.12, 1.02], "O239": [1.32, -0.85, -1.28], "O139": [0.05, 1.47, -1.62], "O64": [-1.48, -1.08, -1.18], "O87": [1.48, -0.33, 1.7], "O199": [-0.82, -2.12, 1.35], "O92": [1.03, 2.56, 0.76], "Hf167": [-0.6, 2.95, -0.28], "Hf146": [-0.11, -1.96, -2.43], "Hf170": [1.92, 1.02, -2.32], "O243": [-2.5, 1.91, -1.06], "Hf160": [-3.28, 0.74, 0.4], "Hf159": [-2.07, -2.75, -0.09], "O217": [-3.1, -1.15, 1.18], "Hf173": [-1.61, 1.23, -2.91], "O229": [-0.22, -0.28, -3.65], "O198": [-0.53, -3.55, -1.22], "O255": [3.64, -0.21, -1.99], "O252": [3.39, 2.2, -1.46], "O137": [1.6, 2.9, -3.34], "O72": [2.1, 0.47, -4.25], "O131": [-2.2, -4.55, 0.9], "O140": [-4.22, -3.13, 0.15], "O129": [-3.63, -3.15, -2.66], "Hf161": [0.42, 0.43, -5.47], "Hf171": [-4.59, -1.23, -2.97], "Hf143": [-2.8, -3.95, -4.41], "Hf179": [-5.28, -4.55, -2.19]}}, "change of HSE06's formation energy in a cell of twice the area, eV": -0.06, "higher_forms_without_the_electronic_search": {"HSE06": [{"eV_higher": 0.16, "net_spin_moment_mu_B": 0, "new_bonds_angstrom": {"O64–Zn261": 2.11, "O87–Hf177": 2.0, "O120–Hf153": 2.24, "Hf142–O199": 2.09, "Hf159–O214": 2.8, "Hf166–O194": 2.7, "O199–Zn261": 2.03, "O239–Zn261": 2.24, "O246–Zn261": 2.03}, "broken_bonds_angstrom": {"O120–Hf177": 3.06, "Hf159–O199": 3.94, "Hf177–O214": 3.35}}], "r²SCAN": [{"eV_higher": 0.08, "net_spin_moment_mu_B": 0, "new_bonds_angstrom": {"O87–Zn261": 1.88, "O92–Zn261": 2.17, "Hf142–O199": 2.07, "O199–Zn261": 2.2, "O246–Zn261": 1.93}, "broken_bonds_angstrom": {"Hf159–O199": 4.09, "Hf170–O229": 2.85}}]}}], "to_add_to_HSE06's_formation_energies_eV": {"with Hf from amorphous HfO₂ that is in equilibrium with the element O": -10.39}, "charges_tried_and_not_held": {"r²SCAN": {"+1": "the charge or a change of bonds went elsewhere in the stack"}}, "agreement_of_the_functionals": {"formation_energies_of_one_sign": "3 of 3"}, "run_times": ["r²SCAN relaxation in our DFT code, 18 runs (260 atoms): 135 to 4,903 s each on 16 vCPUs (AMD EPYC, AMD EPYC 9755, Intel Xeon, Intel Xeon 6975P-C).", "search of the defect's forms with the learned potential PET-MAD, 2 runs (260 atoms): 209 to 217 s each on 16 vCPUs (AMD EPYC).", "r²SCAN single point with a search for lower states in our DFT code, 4 runs (260 atoms): 209 to 507 s each on 32 vCPUs (AMD EPYC, Intel Xeon).", "r²SCAN rough single points on the proposed forms in our DFT code, 4 runs (260 atoms): 256 to 429 s each on 16 vCPUs (AMD EPYC, Intel Xeon).", "relaxations with a learned potential, and not DFT, 6 runs (260 atoms): 5 to 13 s each on one shared H100.", "r²SCAN relaxation in our DFT code, 9 runs (260 atoms): 15 to 36 s each on one H100.", "r²SCAN single point with a search for lower states in our DFT code, 2 runs (260 atoms): 25 to 28 s each on one H100.", "HSE06 relaxation in our DFT code (260 atoms): 35 s on one H200.", "HSE06 single point with a search for lower states in our DFT code (260 atoms): 1,199 s on 32 vCPUs (AMD EPYC).", "HSE06 relaxation in our DFT code, 10 runs (260 to 520 atoms): 23 to 200 s each on one H100.", "HSE06 single point with a search for lower states in our DFT code, 4 runs (260 atoms): 61 to 564 s each on one H100.", "HISS single point with a search for lower states in our DFT code, 3 runs (260 atoms): 84 to 92 s each on one H100.", "HISS single point with a search for lower states in our DFT code (260 atoms): 1,479 s on 32 vCPUs (AMD EPYC).", "TASK single point with a search for lower states in our DFT code, 3 runs (260 atoms): 18 to 20 s each on one H100.", "TASK single point with a search for lower states in our DFT code (260 atoms): 177 s on 32 vCPUs (AMD EPYC)."]}